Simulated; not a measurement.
{"series": "Al*, on the clean faces of conductors", "what_changes": "the face", "about": "These values are gathered from the members' own records, and the series may have further members that aren't given here. A pair of members is compared in the methods that have both. The methods disagree on it if two put it in opposite orders, each by more than any stated margin, and it's otherwise too close to tell if one is within that margin. Signs are counted likewise. A percentage is null where the mean size is within the margin. Agreement between methods doesn't show that they're right.", "quantities": [{"quantity": "the energy of Al(solid) → Al*, in eV", "methods_and_checks": ["Plane-wave PAW DFT. rev-vdW-DF2 made the structures and vibrations, from starts that learned potentials proposed, and r²SCAN+rVV10, optB88-vdW and RPBE are single points on those structures. optB88-vdW is close kin to rev-vdW-DF2, so their agreement shows little, and RPBE has no dispersion, so it binds large fragments too weakly. A star marks what is adsorbed. Each fragment is alone in its cell on a clean face, where a film that grows is crowded and rough. Energies are electronic, with no zero-point energy unless they say so. Against 9 binding energies of H, O and small molecules on Ru, Rh and Ir, derived from measurements, the mean absolute error was 0.33 eV (29% of the mean size) in rev-vdW-DF2, 0.49 (43%) in r²SCAN+rVV10, 0.33 (29%) in optB88-vdW and 0.29 (25%) in RPBE. In rev-vdW-DF2, all of them were too strong. RPBE's error is mostly that of NH₃ and two alkanes, which it binds too weakly or not at all. In rev-vdW-DF2, 7 differences between them of over 0.2 eV (0.61 on average) were 25% off, and 100% had the right sign. So rev-vdW-DF2 missed our pass mark (0.2 eV and 25%, with differences under 50% off and 85% right in sign). Trends between faces are barely tested. No measured case had a halogen, a precursor or a large ligand, or was on Mo or a compound."], "members": [{"member": "Al₃Sc(111)", "rev-vdW-DF2": 0.05, "r²SCAN+rVV10": 0.04, "optB88-vdW": -0.02, "RPBE": 0.1}, {"member": "Al₃Ta(110)", "rev-vdW-DF2": 0.25, "r²SCAN+rVV10": 0.34, "optB88-vdW": 0.22, "RPBE": 0.25}, {"member": "Al₃Ti(110)", "rev-vdW-DF2": 0.03, "r²SCAN+rVV10": 0.07, "optB88-vdW": 0.0, "RPBE": 0.03}, {"member": "Co(0001)", "rev-vdW-DF2": -0.34, "r²SCAN+rVV10": 0.01, "optB88-vdW": -0.41, "RPBE": 0.01}, {"member": "CoAl(110)", "rev-vdW-DF2": -0.56, "r²SCAN+rVV10": -0.54, "optB88-vdW": -0.6, "RPBE": -0.34}, {"member": "Cu(111)", "rev-vdW-DF2": 0.22, "r²SCAN+rVV10": 0.33, "optB88-vdW": 0.14, "RPBE": 0.49}, {"member": "D0₂₃-ZrAl₃(110)", "rev-vdW-DF2": 0.01, "r²SCAN+rVV10": 0.05, "optB88-vdW": 0.0, "RPBE": 0.0}, {"member": "Ir(111)", "rev-vdW-DF2": -1.25, "r²SCAN+rVV10": -1.29, "optB88-vdW": -1.3, "RPBE": -0.91}, {"member": "IrAl(110)", "rev-vdW-DF2": -0.88, "r²SCAN+rVV10": -0.91, "optB88-vdW": -0.91, "RPBE": -0.67}, {"member": "Mo(110)", "rev-vdW-DF2": -0.53, "r²SCAN+rVV10": -0.48, "optB88-vdW": -0.6, "RPBE": -0.36}, {"member": "Mo(111)", "rev-vdW-DF2": -1.38, "r²SCAN+rVV10": -1.51, "optB88-vdW": -1.38, "RPBE": -1.26}, {"member": "Mo(321)", "rev-vdW-DF2": -1.28, "r²SCAN+rVV10": -1.3, "optB88-vdW": -1.3, "RPBE": -1.1}, {"member": "Ni(111)", "rev-vdW-DF2": -0.64, "r²SCAN+rVV10": -0.38, "optB88-vdW": -0.73, "RPBE": -0.31}, {"member": "NiAl(100)", "rev-vdW-DF2": -0.53, "r²SCAN+rVV10": -0.5, "optB88-vdW": -0.61, "RPBE": -0.49}, {"member": "NiAl(110)", "rev-vdW-DF2": 0.18, "r²SCAN+rVV10": 0.28, "optB88-vdW": 0.12, "RPBE": 0.33}, {"member": "Ni₂Al₃(10-11)", "rev-vdW-DF2": -0.08, "r²SCAN+rVV10": 0.0, "optB88-vdW": -0.17, "RPBE": -0.1}, {"member": "Pt(111)", "rev-vdW-DF2": -1.63, "r²SCAN+rVV10": -1.67, "optB88-vdW": -1.7, "RPBE": -1.25}, {"member": "Rh(100)", "rev-vdW-DF2": -1.77, "r²SCAN+rVV10": -1.83, "optB88-vdW": -1.82, "RPBE": -1.43}, {"member": "Rh(111)", "rev-vdW-DF2": -1.11, "r²SCAN+rVV10": -1.08, "optB88-vdW": -1.18, "RPBE": -0.75}, {"member": "Rh(211)", "rev-vdW-DF2": -2.13, "r²SCAN+rVV10": -2.21, "optB88-vdW": -2.16, "RPBE": -1.81}, {"member": "RhAl(110)", "rev-vdW-DF2": -0.6, "r²SCAN+rVV10": -0.55, "optB88-vdW": -0.64, "RPBE": -0.36}, {"member": "Ru(0001)", "rev-vdW-DF2": -0.83, "r²SCAN+rVV10": -0.79, "optB88-vdW": -0.88, "RPBE": -0.51}, {"member": "Ru(10-11)", "rev-vdW-DF2": -1.5, "r²SCAN+rVV10": -1.55, "optB88-vdW": -1.52, "RPBE": -1.19}, {"member": "Ru(10-15)", "rev-vdW-DF2": -1.88, "r²SCAN+rVV10": -1.97, "optB88-vdW": -1.89, "RPBE": -1.61}, {"member": "RuAl(100)", "rev-vdW-DF2": 0.77, "r²SCAN+rVV10": 1.05, "optB88-vdW": 0.68, "RPBE": 0.73}, {"member": "RuAl(110)", "rev-vdW-DF2": -0.88, "r²SCAN+rVV10": -0.86, "optB88-vdW": -0.93, "RPBE": -0.63}, {"member": "W(110)", "rev-vdW-DF2": -0.61, "r²SCAN+rVV10": -0.64, "optB88-vdW": -0.65, "RPBE": -0.45}, {"member": "γ-TiAl(110)", "rev-vdW-DF2": 0.23, "r²SCAN+rVV10": 0.3, "optB88-vdW": 0.2, "RPBE": 0.3}, {"member": "η₂-CuAl(001)", "rev-vdW-DF2": 0.15, "r²SCAN+rVV10": 0.38, "optB88-vdW": 0.03, "RPBE": 0.23}, {"member": "θ-CuAl₂(001)", "rev-vdW-DF2": 0.06, "r²SCAN+rVV10": 0.16, "optB88-vdW": 0.0, "RPBE": 0.04}, {"member": "θ-CuAl₂(101)", "rev-vdW-DF2": 0.02, "r²SCAN+rVV10": -0.05, "optB88-vdW": 0.02, "RPBE": 0.04}], "agreement": {"margin": 0.05, "all methods but RPBE": {"on_each_member's_sign": {"agree": 23, "disagree": 0, "too_close_to_tell": 8}, "on_each_pair's_order": {"agree": 414, "disagree": 8, "too_close_to_tell": 43}}, "all methods": {"on_each_member's_sign": {"agree": 23, "disagree": 0, "too_close_to_tell": 8}, "on_each_pair's_order": {"agree": 409, "disagree": 15, "too_close_to_tell": 41}}, "r²SCAN+rVV10 against rev-vdW-DF2": {"on_each_member's_sign": {"agree": 25, "disagree": 0, "too_close_to_tell": 6}, "on_each_pair's_order": {"agree": 422, "disagree": 5, "too_close_to_tell": 38}, "mean_difference": 0.0432, "mean_absolute_difference_as_percent_of_the_mean_size": 11.8, "mean_absolute_difference_in_changes_between_members_as_percent_of_their_mean_size": 14.1}, "optB88-vdW against rev-vdW-DF2": {"on_each_member's_sign": {"agree": 25, "disagree": 0, "too_close_to_tell": 6}, "on_each_pair's_order": {"agree": 428, "disagree": 0, "too_close_to_tell": 37}, "mean_difference": -0.05, "mean_absolute_difference_as_percent_of_the_mean_size": 6.9, "mean_absolute_difference_in_changes_between_members_as_percent_of_their_mean_size": 3.9}, "RPBE against rev-vdW-DF2": {"on_each_member's_sign": {"agree": 25, "disagree": 0, "too_close_to_tell": 6}, "on_each_pair's_order": {"agree": 421, "disagree": 5, "too_close_to_tell": 39}, "mean_difference": 0.176, "mean_absolute_difference_as_percent_of_the_mean_size": 25.2, "mean_absolute_difference_in_changes_between_members_as_percent_of_their_mean_size": 18.8}}}]}